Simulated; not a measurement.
{"formula": "YGe", "space_group": "Cmcm", "property": "relaxed structure and formation energy", "method": {"name": "r²SCAN", "program": "dft", "known_error": "On alloys and other crystals with few anions or none in our tests, it missed measured formation enthalpies by 0.05 eV per atom and volumes by 1.5% on average."}, "notes": ["A learned potential took the relaxation's first steps, and DFT finished it. No distortion of lower symmetry was looked for, except any that an order of spins or orbitals brings, so the crystal may be unstable against one.", "The hull is built from a list of measured and predicted phases of these elements, in the same method. Most of those were relaxed by a learned potential and then loosely by DFT, which in a few left the potential's cell as it was.", "In our tests the cohesive energies of 22 transition metals missed by 0.4 eV per atom on average, and a compound carries its elements' errors in proportion.", "The states at the Fermi level are averaged over about 0.1 eV.", "The formation energy is relative to hcp Y (ferromagnetic in r²SCAN, unlike the real metal; the moments lower it by about 40 meV per atom) and diamond Ge.", "The relaxed crystal is itself among the listed phases, one from the Materials Project."], "caution": "Some of these results are doubtful; see the notes after them.", "structure": {"cell": {"a": 4.286, "b": 10.728, "c": 3.955}, "sites": [["Y", "4c", 0, 0.1384, 0.25], ["Ge", "4c", 0, 0.4152, 0.25]], "relaxed_in": "r²SCAN", "before_relaxation": {"source": "a calculated one from the Materials Project", "space_group": "Cmcm", "cell": {"a": 4.283, "b": 10.724, "c": 3.955}, "sites": [["Y", "4c", 0, 0.1386, 0.25], ["Ge", "4c", 0, 0.4156, 0.25]]}}, "values": {"formation_energy_eV_per_atom": -0.977, "energy_above_hull_meV_per_atom": 0, "cohesive_energy_eV_per_atom": 4.98, "band_gap_eV": 0.0, "states_at_fermi_level_per_eV_per_atom": 0.44, "unenhanced_sommerfeld_coefficient_mJ_per_K2_per_mol_of_atoms": 1.05, "density_g_per_cm3": 5.9, "volume_Å3_per_atom": 22.73, "magnetic_order": "none", "dimensions_of_bonding": 3, "is_polar": false, "nearest_neighbours_Å": {"Ge–Ge": 2.69, "Y–Ge": 2.97}, "neighbours": {"Y": "7 Ge (5 at 2.97 and 2 at 3.21 Å) and 2 Y at 3.57 Å", "Ge": "2 Ge at 2.69 Å (95° apart) and 7 Y (5 at 2.97 and 2 at 3.21 Å)"}, "lowest_mixture_of_other_formulas": [{"formula": "Y11Ge10", "space_group": "I4/mmm", "share_of_atoms": 0.75, "formation_energy_eV_per_atom": -0.965, "structure_is_from": "the Materials Project"}, {"formula": "Y3Ge4", "space_group": "Cmcm", "share_of_atoms": 0.25, "formation_energy_eV_per_atom": -0.868, "structure_is_from": "the Materials Project"}], "energy_above_that_mixture_meV_per_atom": -37}, "measured": ["Measured: band gap 0 eV (metallic, no gap)."], "notes_on_the_results": {"notes": ["Another structure of this formula, one built by analogy with a form of CeGe, in space group Pnma, lies 3 meV per atom above the crystal, which counts as a tie, and has nearly the same volume.", "No lower state came from starting with parallel or opposed spins."]}, "run_times": {"relaxation_and_ground_state": ["r²SCAN single point, 10 runs: from 2 s (4 atoms, 420 k-points, light settings) to 61 s (4 atoms, 420 k-points, spin-polarised, light settings) on 4 vCPUs, summing to 4.5 min.", "r²SCAN single point, 2 runs (8 atoms, spin-polarised, light settings): 18 s (192 k-points) and 21 s (256 k-points) on 16 vCPUs.", "r²SCAN relaxation (4 atoms, 400 k-points, 4 steps): 13 s on 4 vCPUs (AMD EPYC).", "r²SCAN relaxation (4 atoms, 2,304 k-points, 4 steps): 37 s on 16 vCPUs (AMD EPYC).", "r²SCAN single point with band energies (4 atoms, 480 k-points, bands at 401 k-points): 21 s on 4 vCPUs (Intel Xeon).", "Together these used 40 vCPU-minutes."]}}